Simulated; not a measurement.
{"material": "amorphous SiO₂/largely crystalline HfO₂ with an oxide layer of 75% Gd and 25% Mg", "family": "dipole layers between amorphous silica and largely crystalline hafnia", "design": {"dopant": "Gd", "codopant": "Mg", "share": 25}, "added_cations_1e14_per_cm2": {"Gd": 5.44, "Mg": 1.81}, "method": "Learned potentials made this structure. NEP89 quenched the two films, and PET-MAD relaxed them, and then, with every mass set to 25 u, melted the middle of the stack at 5000 K, held it at 3200 K for 4.5 ps, cooled it to 1400 K in 9 ps and then to 100 K, and relaxed it. r²SCAN in VASP at 420 eV (PAW, Γ point, dipole correction) then relaxed it for up to 12 steps, towards 0.12 eV/Å. Atoms tagged 0 stayed where the potentials put them, and those tagged 2 moved as one body. A threshold shift is the vacuum step of a blank, which is the same stack with a layer of HfO₂, less this stack's. The learned potential is poor for open 4f shells, so it melted Y in place of Gd, and only the DFT relaxation tells the two apart. There Gd is trivalent, with its 4f electrons held in the core, so their levels are left out of the gap. Our DFT code has no PAW file of Eu, Gd or Yb with 4f in the core, so VASP calculated these cells. The undoped ones are our DFT code's.", "check_against_measurements": "This method missed its check: for six elements, differences between mean shifts were 0.32 V off, where 0.25 was allowed and predicting no change gives 0.44. That supports a large change's direction, and not its size. The other quantities are unchecked. Measured with Gd alone, in other stacks: about −0.35 V from a cap of unknown dose, though +0.11 V without the gate's silicon overlayer (Caraveo-Frescas et al., Applied Physics Letters, 2012).", "limits": "There is no silicon channel, gate metal or fixed charge, and the layer was put at the interface by hand. The potentials have no explicit long-range electrostatics. PET-MAD's energies favour large dipoles more than r²SCAN's do, so it probably exaggerates differences between layers. The slab's free faces can set its gap. The melt's height is fixed by an assumed volume for each oxide, which the added thickness mostly repeats.", "note": "This is one small glass. Its step scatters from glass to glass by 0.6 to 1.2 V, depending on the layer, so only the mean of many is a prediction. A state's shares are of its weight inside VASP's PAW spheres, and another division would give other shares.", "zero_of_the_shifts": "The blank only adds HfO₂ to HfO₂, which should shift nothing, yet its vacuum step lies 0.26 ± 0.05 V from that of the stack with no layer, for an unknown cause. So the zero of these shifts is unsure by about that much, and those from the blank were mostly more negative than the measured ones.", "threshold_shift_of_all_cells_V": {"mean": -0.456, "standard_error": 0.075, "cells": 126, "mean_from_the_stack_with_no_layer": -0.186}, "r2SCAN": {"vacuum_step_hafnia_less_silica_eV": -0.28, "slab_gap_eV": 4.262, "highest_filled_state_shares": {"O": 0.91, "Si": 0.0, "Hf": 0.09, "Gd": 0.0, "Mg": 0.0}, "lowest_empty_state_shares": {"O": 0.37, "Si": 0.11, "Hf": 0.32, "Gd": 0.19, "Mg": 0.01}, "threshold_shift_V": -1.395, "largest_force_left_eV_per_angstrom": 0.081, "dopants": {"Gd": {"effective_coordination_number": 6.12, "oxygen_bond_angstrom": 2.333, "share_of_its_oxygens_on_Si": 0.33, "share_of_its_oxygens_on_Hf": 0.62}, "Mg": {"effective_coordination_number": 4.11, "oxygen_bond_angstrom": 2.018, "share_of_its_oxygens_on_Si": 0.56, "share_of_its_oxygens_on_Hf": 0.56}}, "Si_O_Si_bridges": 42, "oxygens_on_one_Si": 11, "O_O_bonds": 0}, "structure_from_the_learned_potentials": {"cell_angstrom": [10.5, 10.5, 29.0], "elements": "O O O Si O O O Si Si Si O O O O Si O O O O O O O O O O Si Si O O O Si Si O Si O O Si O O O Si Si Si O Si O O Si O O O O O O O O Si O Si O O Si Si O Si O Si Si O Si O O O Hf O O Hf O O Hf O O O Hf O O Hf Hf Hf O O Hf Hf O O O Hf Hf O O O O O O O Hf O Hf Hf Hf O O O O O O O Hf O O Hf O O Hf O Hf O O O Hf Hf O Hf O O O O O O O O Hf Hf O O O Gd Gd O Mg O Gd Gd Gd O O O O O Gd Mg O O", "tags": "1001110110101101100000101001101011100010000010100111001000101100001101112212211111121222211122112122221221111212122211112211211111112121122221211111111111111111111", "positions_angstrom": [[8.208, 10.488, 12.164], [8.244, 7.063, 5.306], [1.873, 1.411, 7.125], [3.538, 3.701, 13.261], [3.376, 3.518, 14.868], [2.422, 6.303, 10.341], [1.326, 9.439, 7.394], [7.667, 6.118, 11.024], [10.03, 2.823, 9.751], [7.905, 9.722, 8.601], [7.493, 2.515, 12.334], [9.821, 8.393, 6.584], [6.243, 8.838, 12.439], [2.193, 2.891, 12.665], [4.308, 3.884, 6.514], [1.633, 1.365, 10.518], [5.782, 3.072, 10.307], [9.495, 9.501, 8.931], [7.973, 9.884, 5.39], [5.726, 4.216, 5.791], [7.394, 2.097, 5.658], [3.8, 10.243, 7.619], [1.552, 6.836, 12.748], [7.485, 3.846, 7.707], [7.39, 5.937, 9.455], [7.238, 3.66, 6.094], [0.405, 1.994, 6.874], [0.782, 3.655, 10.378], [6.594, 5.674, 12.054], [1.698, 5.361, 7.861], [1.593, 7.165, 14.427], [2.68, 9.256, 8.242], [3.304, 3.685, 10.548], [1.706, 10.313, 11.071], [9.459, 1.779, 10.816], [7.784, 0.582, 7.72], [1.443, 4.853, 6.33], [3.001, 4.612, 5.82], [4.897, 2.93, 12.838], [8.394, 4.509, 5.316], [8.338, 4.94, 8.565], [3.43, 1.327, 7.514], [1.965, 6.646, 8.8], [0.536, 7.417, 8.857], [6.819, 9.997, 11.528], [4.382, 4.26, 8.118], [9.041, 4.107, 9.716], [0.031, 8.687, 7.987], [7.431, 8.528, 7.562], [2.513, 9.587, 9.834], [2.377, 5.996, 15.267], [5.696, 0.73, 11.696], [0.649, 3.451, 6.237], [0.347, 5.81, 5.527], [7.013, 9.7, 9.938], [4.195, 2.248, 6.427], [9.213, 5.822, 5.842], [9.158, 5.789, 7.469], [5.981, 2.365, 11.782], [9.852, 1.128, 5.994], [3.965, 7.659, 12.193], [2.005, 2.844, 11.019], [8.248, 0.815, 6.166], [3.086, 7.684, 8.181], [8.273, 8.459, 6.147], [10.147, 2.132, 8.27], [2.935, 6.501, 11.888], [4.415, 3.302, 9.444], [3.798, 1.894, 8.987], [8.797, 1.489, 12.27], [0.395, 9.522, 11.432], [3.525, 5.19, 12.675], [9.117, 1.137, 21.418], [5.193, 9.974, 22.119], [4.873, 3.948, 17.402], [3.92, 2.831, 23.317], [5.392, 6.294, 21.807], [5.252, 9.547, 20.041], [9.377, 8.083, 20.94], [4.008, 4.448, 19.197], [2.312, 4.835, 18.211], [2.63, 2.335, 17.307], [1.038, 10.434, 16.626], [2.813, 7.856, 23.063], [7.585, 1.102, 19.019], [1.025, 4.507, 21.624], [5.286, 2.761, 21.776], [7.747, 1.094, 22.955], [0.355, 6.503, 21.606], [8.283, 4.768, 15.275], [2.821, 10.147, 18.781], [5.697, 0.799, 19.215], [2.573, 4.51, 22.926], [3.374, 9.811, 23.512], [8.815, 3.721, 21.024], [7.137, 6.971, 20.733], [10.454, 2.705, 21.884], [1.395, 1.117, 18.474], [5.992, 8.242, 22.608], [6.841, 6.082, 23.304], [3.779, 4.414, 21.281], [6.307, 4.48, 21.4], [3.57, 0.746, 14.995], [8.707, 9.615, 22.917], [1.118, 8.452, 22.154], [9.16, 6.448, 15.934], [4.997, 2.64, 19.674], [4.558, 2.203, 16.159], [8.899, 2.545, 19.217], [7.968, 7.716, 22.478], [2.322, 8.594, 14.64], [9.116, 2.764, 23.436], [7.76, 7.711, 15.198], [1.442, 2.84, 23.489], [1.543, 6.265, 23.368], [1.097, 0.848, 21.948], [4.866, 8.298, 17.637], [8.366, 7.177, 19.165], [10.028, 7.768, 17.5], [4.698, 6.244, 19.55], [10.204, 9.944, 21.355], [3.846, 7.884, 21.405], [7.932, 8.959, 18.321], [6.685, 4.601, 16.568], [6.13, 0.151, 23.694], [1.81, 4.119, 16.276], [9.942, 1.554, 17.677], [0.467, 2.413, 19.801], [8.113, 3.501, 17.715], [3.687, 8.17, 19.317], [9.605, 9.903, 17.488], [9.981, 6.003, 19.642], [7.879, 4.408, 22.802], [0.031, 10.139, 19.364], [6.41, 1.033, 21.39], [8.353, 0.101, 16.111], [5.179, 0.58, 17.248], [6.64, 2.846, 23.285], [9.271, 6.14, 22.814], [3.796, 1.035, 21.441], [3.998, 6.122, 23.326], [1.006, 6.489, 18.325], [2.672, 1.23, 23.087], [2.526, 7.62, 17.541], [2.473, 0.086, 12.484], [10.489, 7.206, 14.594], [1.369, 1.083, 14.329], [4.178, 9.544, 13.279], [0.604, 2.83, 15.426], [10.432, 7.823, 12.049], [7.69, 6.178, 17.558], [6.617, 9.137, 16.498], [6.229, 6.988, 13.814], [3.175, 9.624, 16.579], [4.981, 8.532, 15.043], [5.497, 5.806, 15.489], [1.868, 7.044, 20.04], [8.933, 6.882, 11.457], [6.412, 2.711, 15.644], [8.834, 2.34, 15.795], [4.076, 6.91, 16.242], [9.732, 1.598, 13.563], [0.212, 5.251, 16.785]]}, "structure_after_r2SCAN": {"cell_angstrom": [10.5, 10.5, 29.0], "elements": "O O O Si O O O Si Si Si O O O O Si O O O O O O O O O O Si Si O O O Si Si O Si O O Si O O O Si Si Si O Si O O Si O O O O O O O O Si O Si O O Si Si O Si O Si Si O Si O O O Hf O O Hf O O Hf O O O Hf O O Hf Hf Hf O O Hf Hf O O O Hf Hf O O O O O O O Hf O Hf Hf Hf O O O O O O O Hf O O Hf O O Hf O Hf O O O Hf Hf O Hf O O O O O O O O Hf Hf O O O Gd Gd O Mg O Gd Gd Gd O O O O O Gd Mg O O", "tags": "1001110110101101100000101001101011100010000010100111001000101100001101112212211111121222211122112122221221111212122211112211211111112121122221211111111111111111111", "positions_angstrom": [[8.163, 10.534, 12.175], [8.244, 7.063, 5.306], [1.873, 1.411, 7.125], [3.494, 3.763, 13.193], [3.357, 3.696, 14.803], [2.463, 6.292, 10.301], [1.326, 9.439, 7.394], [7.594, 6.202, 10.985], [10.01, 2.826, 9.743], [7.905, 9.722, 8.601], [7.471, 2.57, 12.324], [9.821, 8.393, 6.584], [6.196, 8.885, 12.353], [2.165, 2.92, 12.629], [4.308, 3.884, 6.514], [1.533, 1.403, 10.436], [5.779, 3.115, 10.275], [9.495, 9.501, 8.931], [7.973, 9.884, 5.39], [5.726, 4.216, 5.791], [7.394, 2.097, 5.658], [3.8, 10.243, 7.619], [1.511, 6.981, 12.64], [7.485, 3.846, 7.707], [7.425, 6.001, 9.404], [7.238, 3.66, 6.094], [0.405, 1.994, 6.874], [0.733, 3.69, 10.388], [6.496, 5.632, 11.917], [1.698, 5.361, 7.861], [1.537, 7.372, 14.294], [2.68, 9.256, 8.242], [3.268, 3.681, 10.516], [1.61, 10.354, 11.03], [9.384, 1.77, 10.758], [7.784, 0.582, 7.72], [1.443, 4.853, 6.33], [3.001, 4.612, 5.82], [4.862, 2.996, 12.79], [8.394, 4.509, 5.316], [8.338, 4.94, 8.565], [3.43, 1.327, 7.514], [1.965, 6.646, 8.8], [0.536, 7.417, 8.857], [6.796, 10.054, 11.492], [4.382, 4.26, 8.118], [9.014, 4.104, 9.714], [0.031, 8.687, 7.987], [7.431, 8.528, 7.562], [2.443, 9.6, 9.822], [2.309, 6.205, 15.132], [5.683, 0.799, 11.645], [0.649, 3.451, 6.237], [0.347, 5.81, 5.527], [7.001, 9.739, 9.915], [4.195, 2.248, 6.427], [9.213, 5.822, 5.842], [9.158, 5.789, 7.469], [5.965, 2.435, 11.758], [9.852, 1.128, 5.994], [3.973, 7.686, 12.176], [1.959, 2.858, 10.993], [8.248, 0.815, 6.166], [3.086, 7.684, 8.181], [8.273, 8.459, 6.147], [10.147, 2.132, 8.27], [2.899, 6.572, 11.845], [4.4, 3.311, 9.44], [3.798, 1.894, 8.987], [8.762, 1.534, 12.23], [0.312, 9.575, 11.465], [3.463, 5.245, 12.608], [9.079, 1.282, 21.225], [5.156, 10.119, 21.926], [4.868, 4.081, 17.283], [3.882, 2.976, 23.123], [5.355, 6.439, 21.613], [5.219, 9.689, 19.867], [9.335, 8.238, 20.746], [3.949, 4.583, 19.031], [2.28, 5.013, 18.009], [2.604, 2.49, 17.18], [1.01, 10.603, 16.491], [2.775, 8.002, 22.87], [7.53, 1.285, 18.805], [0.987, 4.652, 21.43], [5.249, 2.906, 21.583], [7.709, 1.239, 22.761], [0.318, 6.648, 21.413], [8.206, 4.952, 15.115], [2.78, 10.305, 18.654], [5.661, 0.95, 19.069], [2.535, 4.655, 22.732], [3.336, 9.957, 23.318], [8.779, 3.86, 20.834], [7.106, 7.102, 20.542], [10.417, 2.85, 21.69], [1.365, 1.267, 18.317], [5.954, 8.388, 22.415], [6.804, 6.227, 23.11], [3.741, 4.559, 21.087], [6.27, 4.625, 21.206], [3.586, 0.932, 14.853], [8.669, 9.76, 22.723], [1.081, 8.597, 21.96], [9.093, 6.619, 15.768], [4.945, 2.775, 19.5], [4.538, 2.362, 16.056], [8.871, 2.689, 19.055], [7.93, 7.861, 22.284], [2.186, 8.842, 14.488], [9.078, 2.909, 23.242], [7.698, 7.832, 14.97], [1.404, 2.985, 23.295], [1.506, 6.41, 23.174], [1.059, 0.993, 21.754], [4.839, 8.426, 17.528], [8.34, 7.337, 19.008], [9.986, 7.933, 17.302], [4.637, 6.371, 19.362], [10.166, 10.089, 21.161], [3.809, 8.029, 21.211], [7.923, 9.127, 18.182], [6.664, 4.744, 16.464], [6.093, 0.296, 23.501], [1.764, 4.28, 16.117], [9.891, 1.694, 17.525], [0.436, 2.564, 19.623], [8.112, 3.704, 17.586], [3.642, 8.322, 19.168], [9.562, 10.067, 17.346], [9.943, 6.163, 19.443], [7.841, 4.553, 22.608], [0.004, 10.294, 19.193], [6.372, 1.178, 21.196], [8.339, 0.228, 15.94], [5.145, 0.731, 17.106], [6.603, 2.992, 23.091], [9.234, 6.285, 22.62], [3.759, 1.18, 21.247], [3.96, 6.267, 23.132], [0.963, 6.652, 18.137], [2.634, 1.375, 22.894], [2.482, 7.785, 17.398], [2.427, 0.195, 12.383], [10.403, 7.437, 14.379], [1.321, 1.089, 14.298], [4.157, 9.679, 13.161], [0.59, 2.971, 15.306], [10.215, 7.983, 12.303], [7.658, 6.38, 17.371], [6.599, 9.231, 16.339], [6.09, 6.997, 13.673], [3.197, 9.782, 16.452], [4.855, 8.626, 14.952], [5.425, 5.93, 15.44], [1.817, 7.18, 19.859], [8.764, 7.062, 11.514], [6.382, 2.871, 15.532], [8.809, 2.499, 15.637], [4.019, 7.027, 16.181], [9.721, 1.682, 13.487], [0.172, 5.45, 16.562]]}, "run_times": ["melt and quench of 2 cells with the learned potential PET-MAD, 64 runs (163 atoms): 2,871 to 4,697 s each on 4 vCPUs (AMD EPYC).", "r²SCAN relaxation in VASP, 126 runs (163 atoms): 988 to 4,144 s each on 16 vCPUs (AMD EPYC, Intel Xeon).", "HSE06 single point in VASP, 4 runs (163 atoms): 1,244 to 1,640 s each on 16 vCPUs (AMD EPYC, Intel Xeon)."]}